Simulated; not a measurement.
{"formula": "Rb2CuCl4", "space_group": "Cmce", "property": "relaxed structure and ground state", "method": {"name": "revPBE+D3", "program": "dft", "in_general": "The crystal is relaxed with density functional theory in a plane-wave PAW code, using revPBE+D3, with spin. That is revPBE, a GGA functional, with the D3(BJ) correction for dispersion forces. DFT starts from a learned potential's guess (PET-MAD or PET-OMat) where that lies near the starting structure, and from the starting structure too where the guess goes far. A few collinear magnetic orders are tried wherever a moment survives, and the relaxation keeps the starting symmetry unless such an order lowers it. All this is at 0 K, for perfectly ordered crystals, without zero-point energy, spin–orbit coupling or a Hubbard U."}, "structure": {"cell": {"a": 15.786, "b": 7.136, "c": 7.136}, "sites": [["Rb", "8d", 0.36, 0, 0], ["Cu", "4a", 0, 0, 0], ["Cl", "8d", 0.1512, 0, 0], ["Cl", "8f", 0, 0.2274, 0.2274]], "relaxed_in": "revPBE+D3", "starting_structure": "a measured one from the Crystallography Open Database", "before_relaxation": {"space_group": "Cmce", "cell": {"a": 15.534, "b": 7.197, "c": 7.187}, "sites": [["Rb", "8d", 0.3584, 0, 0], ["Cu", "4a", 0, 0, 0], ["Cl", "8d", 0.1496, 0, 0], ["Cl", "8f", 0, 0.234, 0.232]]}}, "values": {"volume_Å3_per_atom": 28.71, "density_g_per_cm3": 3.11, "formation_energy_eV_per_atom": -1.471, "band_gap_eV": 0.24, "least_direct_gap_eV": 0.35, "magnetic_order": "antiferromagnetic", "net_spin_moment_μB_per_formula_unit": 0.0, "largest_atomic_spin_moment_μB": 0.53}, "measured": ["Measured at an unlisted temperature: a = 15.534 Å, b = 7.197 Å and c = 7.187 Å (Witteveen et al., Materials Research Bulletin 9, 345, 1974; COD 1528214). The relaxed volume is 0.1% larger. In the measured cell, the relaxed fractional coordinates put every atom within 0.06 Å of its measured place."], "notes_on_the_results": {"notes": ["Relaxed Rb₂CuCl₄: space group Cmce, 14 atoms in the primitive cell, 28.71 Å³ per atom, 3.11 g/cm³", "Neighbours: Rb has 9 Cl (1 at 3.30, 4 at 3.36 and 4 at 3.57 Å). Cu has 6 Cl (2 at 2.30, 2 at 2.39 and 2 at 2.75 Å) [CuCl₆ octahedron, uneven bonds]. Cl1 has 1 Cu at 2.39 Å and 5 Rb (1 at 3.30 and 4 at 3.57 Å). Cl2 has 2 Cu at 2.30 and 2.75 Å (180° apart) and 4 Rb at 3.36 Å.", "Formation energy: −1.471 eV per atom, from bcc Rb (space group Im-3m), fcc Cu (space group Fm-3m) and Cl₂ molecules.", "Magnetism: undecided, since the lowest states are too close to rank with confidence. One has a net moment of 1.0 μB per formula unit, and the results here are for another, which is antiferromagnetic, with no net moment. Spins are parallel out to 7.14 Å, and opposed in all of the Cu–Cu pairs at 8.66 Å and in none at 10.09 Å. The spins form alternating (100) layers, 7.9 Å apart. The pairs that Cl bridges at over 140° are Cu–Cl–Cu at 5.05 Å (180°), all parallel. The moments within atomic spheres, whose radii are about 0.4 of each atom's shortest bond and so grow with it, are Cu ±0.53, Cl1 ±0.09, Cl2 ±0.09 μB.", "This is the lowest state found from nine collinear starts. On the structure relaxed from parallel spins, rougher runs with fewer k-points give the states these energies in meV per Cu, by the share of Cu–Cu pairs that are opposed: this order (none at 5.05 Å, none at 7.14 Å and all at 8.66 Å), −0.4; parallel, 0; half at 5.05 Å, half at 7.14 Å and none at 8.66 Å, +0.5; half at 5.05 Å, half at 7.14 Å and half at 8.66 Å, +0.5; all at 5.05 Å, none at 7.14 Å and all at 8.66 Å, +20. With the full k-points, and relaxed only where that promised a gain, this state lies 0.4 meV per Cu below parallel spins. Relaxing this order promised next to no gain, so its structure is the one to which the parallel start relaxed. In the rougher runs, an opposed order at +0.5 meV per Cu has a gap in revPBE+D3 that is 0.34 eV wider than parallel spins'. The list leaves out further states, from +0.5 up.", "Band gap (revPBE+D3): 0.24 eV, indirect. The least direct gap is 0.35 eV. That is in the zone of the magnetic cell, which is twice as large as the crystal's primitive cell and folds its bands."]}, "run_times": {"this_calculation": ["revPBE+D3 single point, 11 runs: from 9 s (14 atoms, 36 k-points, light settings) to 31 s (14 atoms, 120 k-points, spin-polarised) on 4 vCPUs, summing to 3.5 min.", "revPBE+D3 single point, 4 runs (spin-polarised): from 8 s (28 atoms, 18 k-points, light settings) to 24 s (28 atoms, 24 k-points, light settings) on 16 vCPUs, summing to 60 s.", "revPBE+D3 relaxation (14 atoms, 120 k-points, spin-polarised, 8 steps): 15 s on 16 vCPUs (AMD EPYC).", "revPBE+D3 single point with band energies, 4 runs (28 atoms, 60 k-points, spin-polarised): from 14 s (bands at 4 k-points) to 59 s (bands at 71 k-points) on 16 vCPUs, summing to 2.0 min.", "s-dftd3, D3 dispersion energies at several volumes (14 atoms): 1 s on 4 vCPUs (AMD EPYC).", "Together these used 66 vCPU-minutes."]}}